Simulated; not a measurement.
{"series": "Core levels after adsorption of ammonia and the primary amines, RNH2, on amorphous SiO₂ with 4.1 F per nm²", "what_changes": "the group R", "about": "These values are gathered from the members' own records, and the series may have further members that aren't given here. A pair of members is compared in the methods that have both. The methods disagree on it if two put it in opposite orders, each by more than any stated margin, and it's otherwise too close to tell if one is within that margin. Signs are counted likewise. A percentage is null where the mean size is within the margin. Agreement between methods doesn't show that they're right.", "quantities": [{"quantity": "N 1s binding energy from the clean face's vacuum level, in eV", "methods_and_checks": ["Plane-wave PAW DFT in VASP 6.6.1, as the difference of total energies with and without a core hole, corrected on a surface for the hole's periodic images. Each functional takes the same structure, which r²SCAN+rVV10 in our DFT code relaxed, mostly from a learned potential's proposal. Each element's binding energies are tied to one measured line, so the functionals' agreement on their size shows little, and it's their changes between members that test them. The runs have a frozen core, and on our test molecules r²SCAN's 2p shifts of Al, Si, P and S were on average 6 to 7% larger than all-electron PySCF's, by up to 0.6 eV, and some metals' were off by as large a share or more. A small shift whose initial- and final-state parts nearly cancel can be off by a larger one. A member with unlike atoms of an element gives the sort that its note names. Unless the quantity names an element, that atom can be of another element from one member to the next, as the one that binds comes first. Outside metals each face has its own zero, its vacuum level, so a change of binding energy between faces includes that of their potentials, and spectra wouldn't show it as it stands. Members can differ in their site and coverage, and their own records have the known errors."], "members": [{"member": "NH3", "note": "1s of N in NH3, bonded to 3 H, and to Si of the surface; its sort is unchecked against measurements", "r²SCAN": 407.39, "HSE06": 407.42, "PBEsol": 407.31}, {"member": "BuNH2", "note": "1s of N in BuNH2, bonded to 2 H and C, and to Si of the surface; its sort is unchecked against measurements", "r²SCAN": 407.3, "HSE06": 407.38, "PBEsol": 407.23}], "agreement": {"margin": 0.1, "all methods": {"on_each_member's_sign": {"agree": 2, "disagree": 0}, "on_each_pair's_order": {"agree": 0, "disagree": 0, "too_close_to_tell": 1}}, "HSE06 against r²SCAN": {"on_each_member's_sign": {"agree": 2, "disagree": 0}, "on_each_pair's_order": {"agree": 0, "disagree": 0, "too_close_to_tell": 1}, "mean_difference": 0.055, "mean_absolute_difference_as_percent_of_the_mean_size": 0.0, "mean_absolute_difference_in_changes_between_members_as_percent_of_their_mean_size": null}, "PBEsol against r²SCAN": {"on_each_member's_sign": {"agree": 2, "disagree": 0}, "on_each_pair's_order": {"agree": 0, "disagree": 0, "too_close_to_tell": 1}, "mean_difference": -0.075, "mean_absolute_difference_as_percent_of_the_mean_size": 0.0, "mean_absolute_difference_in_changes_between_members_as_percent_of_their_mean_size": null}}}, {"quantity": "shift of the named atom's line from the free molecule's, in eV", "methods_and_checks": ["Plane-wave PAW DFT in VASP 6.6.1, as the difference of total energies with and without a core hole, corrected on a surface for the hole's periodic images. Each functional takes the same structure, which r²SCAN+rVV10 in our DFT code relaxed, mostly from a learned potential's proposal. Each element's binding energies are tied to one measured line, so the functionals' agreement on their size shows little, and it's their changes between members that test them. The runs have a frozen core, and on our test molecules r²SCAN's 2p shifts of Al, Si, P and S were on average 6 to 7% larger than all-electron PySCF's, by up to 0.6 eV, and some metals' were off by as large a share or more. A small shift whose initial- and final-state parts nearly cancel can be off by a larger one. A member with unlike atoms of an element gives the sort that its note names. Unless the quantity names an element, that atom can be of another element from one member to the next, as the one that binds comes first. Outside metals each face has its own zero, its vacuum level, so a change of binding energy between faces includes that of their potentials, and spectra wouldn't show it as it stands. Members can differ in their site and coverage, and their own records have the known errors."], "members": [{"member": "NH3", "note": "1s of N in NH3, bonded to 3 H, and to Si of the surface; counted from free NH3's N bonded to 3 H; its sort is unchecked against measurements", "r²SCAN": 1.87, "HSE06": 1.9, "PBEsol": 1.79}, {"member": "BuNH2", "note": "1s of N in BuNH2, bonded to 2 H and C, and to Si of the surface; counted from free BuNH2's N bonded to 2 H and C; its sort is unchecked against measurements", "r²SCAN": 2.54, "HSE06": 2.59, "PBEsol": 2.43}], "agreement": {"margin": 0.1, "all methods": {"on_each_member's_sign": {"agree": 2, "disagree": 0}, "on_each_pair's_order": {"agree": 1, "disagree": 0}}, "HSE06 against r²SCAN": {"on_each_member's_sign": {"agree": 2, "disagree": 0}, "on_each_pair's_order": {"agree": 1, "disagree": 0}, "mean_difference": 0.04, "mean_absolute_difference_as_percent_of_the_mean_size": 1.8, "mean_absolute_difference_in_changes_between_members_as_percent_of_their_mean_size": 3.0}, "PBEsol against r²SCAN": {"on_each_member's_sign": {"agree": 2, "disagree": 0}, "on_each_pair's_order": {"agree": 1, "disagree": 0}, "mean_difference": -0.095, "mean_absolute_difference_as_percent_of_the_mean_size": 4.3, "mean_absolute_difference_in_changes_between_members_as_percent_of_their_mean_size": 4.5}}}, {"quantity": "shift from the substrate's own line, of a surface atom that the species has changed, in eV", "methods_and_checks": ["Plane-wave PAW DFT in VASP 6.6.1, as the difference of total energies with and without a core hole, corrected on a surface for the hole's periodic images. Each functional takes the same structure, which r²SCAN+rVV10 in our DFT code relaxed, mostly from a learned potential's proposal. Each element's binding energies are tied to one measured line, so the functionals' agreement on their size shows little, and it's their changes between members that test them. The runs have a frozen core, and on our test molecules r²SCAN's 2p shifts of Al, Si, P and S were on average 6 to 7% larger than all-electron PySCF's, by up to 0.6 eV, and some metals' were off by as large a share or more. A small shift whose initial- and final-state parts nearly cancel can be off by a larger one. A member with unlike atoms of an element gives the sort that its note names. Unless the quantity names an element, that atom can be of another element from one member to the next, as the one that binds comes first. Outside metals each face has its own zero, its vacuum level, so a change of binding energy between faces includes that of their potentials, and spectra wouldn't show it as it stands. Members can differ in their site and coverage, and their own records have the known errors."], "members": [{"member": "NH3", "note": "2p3/2 of surface Si bonded to F and 3 O, and to N of the species; its sort is unchecked against measurements", "r²SCAN": 0.17, "HSE06": 0.18, "PBEsol": 0.13}, {"member": "BuNH2", "note": "2p3/2 of surface Si bonded to 4 O, and to N of the species; its sort is unchecked against measurements", "r²SCAN": -0.21, "HSE06": -0.2, "PBEsol": -0.22}], "agreement": {"margin": 0.1, "all methods": {"on_each_member's_sign": {"agree": 2, "disagree": 0}, "on_each_pair's_order": {"agree": 1, "disagree": 0}}, "HSE06 against r²SCAN": {"on_each_member's_sign": {"agree": 2, "disagree": 0}, "on_each_pair's_order": {"agree": 1, "disagree": 0}, "mean_difference": 0.01, "mean_absolute_difference_as_percent_of_the_mean_size": 5.3, "mean_absolute_difference_in_changes_between_members_as_percent_of_their_mean_size": 0.0}, "PBEsol against r²SCAN": {"on_each_member's_sign": {"agree": 2, "disagree": 0}, "on_each_pair's_order": {"agree": 1, "disagree": 0}, "mean_difference": -0.025, "mean_absolute_difference_as_percent_of_the_mean_size": 13.2, "mean_absolute_difference_in_changes_between_members_as_percent_of_their_mean_size": 7.9}}}]}